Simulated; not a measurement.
{"subject": "Segregation of Cl in place of Co to the Σ11 (113)[1-10] symmetric tilt boundary of CoSi2 (fluorite)", "series": ["Guests in place of Co at the Σ11 (113)[1-10] symmetric tilt boundary of CoSi2 (fluorite), in which the guest changes", "Cl in place of Co at the grain boundaries of CoSi2 (fluorite), in which the boundary changes"], "method": "Plane-wave PAW r²SCAN in our DFT code, at a cutoff of 510 eV, with no spin–orbit coupling, zero-point energy or entropy. The periodic cell has 180 sites and one guest for every 0.94 nm² of the boundary, 8.4 Å from its images. Its size is fixed, and its second boundary, whose atoms are held, is 12.1 Å away. The learned potential PET-MAD proposed forms at the boundary from 65 starts. r²SCAN relaxed 9 of those forms, mostly the likeliest to be lowest. The perfect crystal, in a cell of 96 sites, was searched likewise. Throughout, the perfect crystal included, the guest replaces one Co atom. It may prefer another sort of site, which isn't compared here. A guest beside a vacancy wasn't tried, and a large one may lie lower there. Relaxations ran to 0.015 eV/Å, looser than the program's default, on 4 k-points with a Gaussian smearing of 0.25 eV. Each energy is a single point on 25 k-points, at a smearing of 0.15 eV, with a search for lower electronic states, extrapolated to no smearing. In those the program solves a few k-points and interpolates to the rest, which isn't its default, and the search's trials take a coarser mesh. The other cells' meshes are about as dense. The other methods are such single points on r²SCAN's lowest structures, scaled to their own volume of CoSi2: PBEsol (390 eV, lengths × 0.9993) and RPBE (390 eV, lengths × 1.0144). Neighbours are an element's atoms up to 1.25 times as far as its nearest. A Bader charge is left out where the program warned that the basins are ill-defined. A segregation energy is a form's energy less that of the guest's lowest form in the perfect crystal, so a negative one means that the boundary binds it. The perfect crystal's lowest form was also relaxed in r²SCAN in a cell of 324 sites. That changes its lowest energy by -0.15 eV in r²SCAN, and the segregation energies count from there. PBEsol and RPBE take r²SCAN's change. Whether the guest would dissolve or precipitate isn't tested.", "known_errors": "In our tests on 6 cases in conducting compounds, twice the area moved the lowest segregation energy by 0.03 eV on average (3% of the mean size, and at most 0.05 eV), and the change in the work of separation by 0.02 eV on average (2% of the mean size, and at most 0.03 eV). Harder searches on other potentials found a form over 0.05 eV lower, in the bulk or at the boundary, in 1 of 20 random cases, and on the faces in 1 of 20. The wider cells were of NiAl, RuAl and TiN, the searches were in those, ZrN and TaN, and neither had a silicide or an antisite. ", "lab_check": "Too few measurements could be compared to pass or fail our segregation energies in conducting compounds. Against the only one, a loosely measured free energy in NiAl, r²SCAN bound the guest too strongly, by 438% of the measured size.", "clean_boundary": {"method": "r²SCAN", "crystal": "fluorite", "sigma": 11, "disorientation_deg": 50.48, "energy_J_m2": 1.024, "excess_volume_A": 0.06, "work_of_separation_J_m2": 3.26, "roomiest_hole_radius_A": 2.29, "roomiest_hole_radius_in_the_bulk_A": 2.3, "repeat_in_coincidence_cells": 2, "found_by": "A search of 2,272 trials on interatomic potentials, ranked by the learned PET-MAD, varied the grains' slide, the boundary's number of atoms and its repeat, at the crystal's composition. r²SCAN relaxed the lowest candidates, and this is the lowest of those that ended soundly, or the simplest that ties with it."}, "in_the_perfect_crystal": [{"form": "in place of Co", "r²SCAN": {"site_without_the_guest": {"neighbours": "8 Si at a mean 2.30 Å", "Voronoi_volume_A3": 10.6}, "guest_to_neighbours_A": {"Si": [2.61, 2.61, 2.61, 2.61, 2.61, 2.61, 2.61, 2.61]}, "guest_Voronoi_volume_A3": 15.3, "largest_move_of_the_host_A": 0.31, "guest_Bader_charge_e": -0.88}}], "at_the_boundary": [{"form": "off its site, on the plane, with one Co site left empty 1.6 Å away", "such_places_per_nm2": 2.13, "r²SCAN": {"site_without_the_guest": {"neighbours": "7 Si at a mean 2.35 Å and 5 Co at a mean 2.65 Å", "Voronoi_volume_A3": 10.9}, "guest_off_that_site_A": 1.56, "guest_to_neighbours_A": {"Co": [2.26, 2.27], "Si": [2.32, 2.42, 2.75, 2.77]}, "guest_Voronoi_volume_A3": 15.0, "largest_move_of_the_host_A": 0.44, "guest_Bader_charge_e": -0.82, "segregation_energy_eV": -0.76}}, {"form": "off its site, on the plane, with one Co site left empty 1.8 Å away", "such_places_per_nm2": 2.13, "r²SCAN": {"site_without_the_guest": {"neighbours": "9 Si at a mean 2.47 Å and 1 Co at a mean 2.73 Å", "Voronoi_volume_A3": 12.2}, "guest_off_that_site_A": 1.82, "guest_to_neighbours_A": {"Si": [2.27, 2.4, 2.76], "Co": [2.44]}, "guest_Voronoi_volume_A3": 18.1, "largest_move_of_the_host_A": 0.52, "segregation_energy_eV": -0.72}}, {"form": "off its site, on the plane, with one Co site (the roomiest) left empty 1.9 Å away", "such_places_per_nm2": 2.13, "r²SCAN": {"site_without_the_guest": {"neighbours": "9 Si at a mean 2.48 Å and 1 Co at a mean 2.73 Å", "Voronoi_volume_A3": 12.2}, "guest_off_that_site_A": 1.9, "guest_to_neighbours_A": {"Si": [2.29, 2.29], "Co": [2.36]}, "guest_Voronoi_volume_A3": 18.3, "largest_move_of_the_host_A": 0.61, "guest_Bader_charge_e": -0.84, "segregation_energy_eV": -0.69}}, {"form": "in place of Co, 3.6 Å from the plane", "such_places_per_nm2": 2.13, "r²SCAN": {"site_without_the_guest": {"neighbours": "8 Si at a mean 2.33 Å and 1 Co at a mean 2.54 Å", "Voronoi_volume_A3": 10.6}, "guest_off_that_site_A": 0.51, "guest_to_neighbours_A": {"Si": [2.32, 2.39, 2.41, 2.51, 2.88], "Co": [2.99, 3.46, 3.47, 3.5, 3.52, 3.55, 3.69]}, "guest_Voronoi_volume_A3": 15.9, "largest_move_of_the_host_A": 0.42, "guest_Bader_charge_e": -0.96, "segregation_energy_eV": 0.63}}, {"form": "off its site, 0.2 Å from the plane, with one Co site (the tightest) left empty 3.0 Å away", "such_places_per_nm2": 2.13, "r²SCAN": {"site_without_the_guest": {"neighbours": "8 Si at a mean 2.30 Å and 1 Co at a mean 2.62 Å", "Voronoi_volume_A3": 10.3}, "guest_off_that_site_A": 2.96, "guest_to_neighbours_A": {"Si": [2.16], "Co": [2.3]}, "guest_Voronoi_volume_A3": 15.4, "largest_move_of_the_host_A": 0.48, "segregation_energy_eV": 0.82}}, {"form": "in place of Co, 3.5 Å from the plane", "such_places_per_nm2": 2.13, "r²SCAN": {"site_without_the_guest": {"neighbours": "8 Si at a mean 2.31 Å", "Voronoi_volume_A3": 10.7}, "guest_off_that_site_A": 0.4, "guest_to_neighbours_A": {"Si": [2.37, 2.45, 2.48, 2.57, 2.66, 2.81, 2.82, 2.88]}, "guest_Voronoi_volume_A3": 15.6, "largest_move_of_the_host_A": 0.4, "guest_Bader_charge_e": -0.93, "segregation_energy_eV": 0.98}}], "lowest_form": {"segregation_energy_eV": {"r²SCAN": -0.76, "PBEsol": -0.67, "RPBE": -0.64}, "agreement": "The methods agree on the sign. In r²SCAN, PBEsol and RPBE the boundary binds the guest. They span 0.12 eV, or 16% of the largest.", "second_code": "On the same structures and the relaxations' k-points, VASP's r²SCAN differs from our DFT code's by -0.016 eV, or 2.1% of the value."}, "cohesion": {"method": "The cell is parted at the weakest cut that was found for the clean boundary (others may be as weak) by 13 Å of vacuum, with a dipole correction, and relaxed. The change in the work of separation is the guest's energy on the faces less that in its lowest form at the boundary (Rice and Wang's measure), so a positive one strengthens it and a negative one embrittles it. This is ideal brittle parting, with no plasticity, and it matters only as far as the guest gathers there. r²SCAN relaxed 3 of the potential's forms on the faces.", "lab_check": "Too few measurements could be compared to pass or fail our changes to cohesion in conducting compounds. r²SCAN had the right sign for 0 of 2 guests that mechanical tests find to strengthen NiAl's boundaries, or for 2 of 2 with the guest left where the cut finds it. No other compound was checked.", "doubts": ["Some of these results are doubtful; see the notes after them."], "with_the_guest_in_its_lowest_form_on_or_just_under_either_face": {"form": "0.5 Å beyond the outermost plane of a face that ends in Co and Si, with one Co site left empty 2.0 Å away", "r²SCAN": {"site_without_the_guest": {"neighbours": "5 Si at a mean 2.28 Å"}, "guest_off_that_site_A": 1.99, "guest_to_neighbours_A": {"Si": [2.1]}, "largest_move_of_the_host_A": 2.31, "guest_Bader_charge_e": -0.79, "change_in_work_function_eV": -0.03, "segregation_energy_eV": -5.46}, "change_in_work_of_separation_eV_per_guest": {"r²SCAN": -4.7, "PBEsol": -4.33, "RPBE": -4.47}, "at_this_coverage": {"r²SCAN": {"J_m2": -0.8, "percent_of_the_clean_work": -24.6}}, "agreement": "The methods agree on the sign. In r²SCAN, PBEsol and RPBE it lowers the work of separation of the boundary. They span 0.37 eV, or 8% of the largest."}, "with_the_guest_left_where_that_cut_finds_it": {"form": "0.6 Å beyond the outermost plane of a face that ends in Co and Si, with one Co site left empty 2.4 Å away", "r²SCAN": {"site_without_the_guest": {"neighbours": "6 Si at a mean 2.34 Å and 4 Co at a mean 2.59 Å"}, "guest_off_that_site_A": 2.43, "guest_to_neighbours_A": {"Si": [2.24], "Co": [2.33]}, "largest_move_of_the_host_A": 0.22, "guest_Bader_charge_e": -0.68, "change_in_work_function_eV": 0.0, "segregation_energy_eV": -4.48}, "change_in_work_of_separation_eV_per_guest": {"r²SCAN": -3.72, "PBEsol": -3.38, "RPBE": -3.55}, "at_this_coverage": {"r²SCAN": {"J_m2": -0.64, "percent_of_the_clean_work": -19.5}}, "agreement": "The methods agree on the sign. In r²SCAN, PBEsol and RPBE it lowers the work of this parting, which isn't the easiest. They span 0.34 eV, or 9% of the largest."}, "notes_on_the_results": {"doubts": ["In r²SCAN, on the faces, the cell without the guest is magnetic, which may be an artefact.", "So its faces are metastable, and the value of a guest that disturbs them is unsure by up to about 0.6 eV."]}}, "structure": {"about": "The lowest form at the boundary, relaxed in r²SCAN, in Å, from the guest outwards. The boundary is normal to z.", "cell": [[9.397, 6.233, 0.0], [-5.638, 6.233, 0.0], [0.0, 0.0, 24.167]], "atoms": "Cl 0.00 0.00 0.00; Co 2.16 0.66 0.00; Co -2.13 0.77 -0.09; Si 0.02 1.36 1.88; Si -0.03 1.48 -1.91; Si -2.19 -1.67 0.00; Si 2.18 -1.72 0.01; Si 1.93 -0.33 -2.44; Si 1.95 -0.43 2.42; Si -1.95 -0.40 2.43; Si -1.96 -0.30 -2.43; Si -0.01 -3.22 -1.14; Si -0.02 -3.30 1.10; Si 1.91 2.80 1.15; Co 0.00 0.15 3.58; Si 1.89 2.85 -1.11; Si -1.90 2.84 1.13; Co -0.01 0.26 -3.61; Si -1.88 2.97 -1.14; Co -1.90 -2.57 -2.10; Co 1.88 -2.61 -2.10; Co -1.88 -2.63 2.07; Co 1.87 -2.69 2.07; Si -0.01 -2.01 -3.34; Si 0.00 -2.12 3.32; Co 0.01 3.54 2.04; Co 0.03 3.67 -2.06; Si -3.83 1.20 1.47; Si 3.83 1.18 1.50; Si 3.79 1.26 -1.53; Si -3.83 1.29 -1.54; Si 0.13 4.64 0.05; Si 0.00 2.45 4.15; Si 0.00 2.56 -4.19; Si -3.79 -3.24 -1.15; Si -3.75 -3.33 1.13; Co -3.81 0.19 3.53; Co 3.80 0.16 3.54; Si -1.91 0.74 4.79; Co 3.77 0.28 -3.60; Si 1.91 0.72 4.81; Co -3.79 0.29 -3.61; Si 1.88 0.84 -4.85; Si -1.90 0.84 -4.84; Si -1.88 -4.83 -1.58; Si 3.76 -2.00 -3.35; Si -3.79 -2.00 -3.35; Si 3.76 -2.11 3.32; Si -3.78 -2.10 3.32; Si -1.87 -4.97 1.52; Co 3.76 3.53 2.06; Co 3.71 3.63 -2.07; Si 1.89 4.13 3.31; Si 0.00 -0.97 5.62; Si -0.01 -0.85 -5.66; Si 1.89 4.20 -3.41; Co -5.74 0.75 -0.02; Co 5.74 0.80 -0.04; Co 1.87 5.34 -1.31; Si 1.87 -3.70 -4.14; Si -1.89 -3.70 -4.13; Si -1.88 -3.80 4.06; Si -5.77 -1.63 0.05; Si 3.76 2.42 4.09; Si -3.77 2.43 4.09; Si -5.58 -0.30 -2.40; Si 5.57 -0.27 -2.41; Si -5.65 -0.41 2.31; Si 3.75 2.53 -4.13; Si 5.66 -0.39 2.32; Co -0.01 -3.14 -5.33; Co -0.01 -3.26 5.29; Co 1.89 2.99 5.29; Co -1.89 2.99 5.29; Co -1.89 3.11 -5.33; Co 1.88 3.09 -5.36; Si -3.78 -0.94 5.60; Si 3.76 -0.95 5.61; Si 3.75 -0.84 -5.66; Si -3.77 -0.84 -5.65; Co -1.89 -0.38 6.77; Co 1.88 -0.39 6.81; Co -1.89 -0.26 -6.82; Co 1.87 -0.26 -6.83; Co -1.88 -5.96 -3.57; Co -3.77 -3.13 -5.32; Co -3.75 -3.24 5.28; Co -1.88 -6.06 3.50; Si -1.88 -2.68 6.47; Si -1.89 -2.56 -6.52; Si 1.87 -2.69 6.48; Si 1.87 -2.57 -6.53; Si 0.00 3.56 6.48; Si 5.66 0.74 4.78; Si -5.66 0.72 4.80; Si 5.65 0.85 -4.84; Si -5.66 0.85 -4.84; Si -0.01 3.68 -6.54; Si 1.87 1.87 7.28; Si -1.88 1.87 7.28; Si -1.89 2.00 -7.34; Si 1.88 1.99 -7.36; Si 1.89 5.29 5.59; Si -0.01 0.18 7.99; Si -0.01 0.31 -8.03; Si 1.88 5.40 -5.65; Si 3.77 3.55 6.48; Si 3.76 3.67 -6.53; Si 0.00 -4.24 -7.34; Si -0.01 -4.37 7.28; Co 5.65 -0.37 6.77; Si 3.77 0.18 7.99; Si -3.76 0.18 7.99; Co 5.64 -0.25 -6.82; Co -5.64 -0.39 6.81; Si 3.76 0.31 -8.02; Si -3.77 0.31 -8.02; Co -5.65 -0.26 -6.83; Co 0.00 2.43 8.53; Co -0.01 2.56 -8.59; Si -1.89 -1.50 8.71; Si -1.90 -1.40 -8.79; Si 1.88 -1.53 8.77; Si 1.88 -1.40 -8.80; Si 5.64 1.87 7.28; Si 5.62 2.00 -7.34; Co -1.89 -3.67 -8.59; Co -1.88 -3.81 8.53; Co 1.88 -3.68 -8.62; Co 3.76 2.41 8.54; Co -3.76 2.41 8.54; Co 3.76 2.56 -8.62; Si -0.01 4.74 8.71; Si -0.02 4.84 -8.79; Co -0.01 -0.84 -10.02; Co -0.03 -0.97 10.02; Si -1.88 -5.92 -8.03; Si -1.88 -6.05 7.99; Si 0.07 -3.26 9.71; Si 0.00 -3.12 -9.78; Si 1.95 2.98 9.71; Si -1.96 3.00 9.73; Si 1.88 3.12 -9.78; Si -1.89 3.15 -9.78; Si -5.64 -1.53 8.77; Si -5.64 -1.40 -8.80; Si 0.02 1.30 10.51; Si 0.00 1.50 -10.58; Co -3.76 -0.77 -10.04; Co 3.76 -0.77 -10.04; Co -3.74 -0.92 10.04; Co 3.78 -0.92 10.04; Si -3.76 -3.08 -9.78; Si -3.84 -3.23 9.73; Si -1.87 -0.10 -10.93; Si 1.86 -0.16 -10.96; Si -1.88 -0.19 10.97; Si 1.87 -0.35 10.98; Co -1.89 -2.65 10.79; Si 3.74 1.44 10.63; Co -0.01 3.58 10.79; Si -3.78 1.44 10.63; Si 3.74 1.56 -10.68; Si -3.77 1.56 -10.68; Co 1.85 5.26 10.03; Co 1.86 5.40 -10.02; Si -1.87 -4.73 -10.58; Si -1.86 -4.93 10.51; Si -0.13 -1.89 -12.03; Si 5.64 -0.10 -10.93; Co 1.80 1.95 12.03; Si 5.63 -0.19 10.97; Si -5.66 -0.16 -10.96; Si -5.65 -0.35 10.98; Co -1.82 2.00 12.08; Si -3.63 -1.86 -12.03; Co -0.08 -4.28 12.03; Si 3.88 -1.86 -12.03; Si 1.75 4.35 -12.03; Co 5.69 2.00 12.08"}, "run_times": ["relaxations with the learned potential PET-MAD, which propose the guest's sites, 3 runs (96 to 180 atoms): 84 to 628 s each on 16 vCPUs (AMD EPYC).", "r²SCAN relaxation in our DFT code, 19 runs (96 to 180 atoms): 48 to 1,052 s each on 8 vCPUs (AMD EPYC).", "r²SCAN single point, with a search for lower electronic states, in our DFT code, 4 runs (96 atoms): 340 to 477 s each on 8 vCPUs (AMD EPYC).", "PBEsol stresses of the perfect crystal, for its lattice, in our DFT code (3 atoms): 6 s on 16 vCPUs (AMD EPYC).", "PBEsol single point, with a search for lower electronic states, in our DFT code, 2 runs (96 atoms): 176 to 221 s each on 8 vCPUs (AMD EPYC).", "RPBE stresses of the perfect crystal, for its lattice, in our DFT code (3 atoms): 6 s on 16 vCPUs (AMD EPYC).", "RPBE single point, with a search for lower electronic states, in our DFT code, 2 runs (96 atoms): 163 to 262 s each on 8 vCPUs (AMD EPYC).", "r²SCAN single point, with a search for lower electronic states, in our DFT code, 11 runs (180 atoms): 58 to 111 s each on one H200.", "PBEsol single point, with a search for lower electronic states, in our DFT code, 4 runs (180 atoms): 21 to 32 s each on one H200.", "RPBE single point, with a search for lower electronic states, in our DFT code, 4 runs (180 atoms): 23 to 40 s each on one H200.", "r²SCAN relaxation in our DFT code, 5 runs (180 to 324 atoms): 11 to 64 s each on one H100.", "r²SCAN relaxation in our DFT code, 4 runs (180 atoms): 16 to 30 s each on one H200.", "r²SCAN single point, with a search for lower electronic states, in our DFT code, 3 runs (180 to 324 atoms): 79 to 82 s each on one H100.", "PBEsol single point, with a search for lower electronic states, in our DFT code (180 atoms): 37 s on one H100.", "RPBE single point, with a search for lower electronic states, in our DFT code (180 atoms): 41 s on one H100."]}